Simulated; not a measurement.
{"formula": "FrYbCoSe3", "space_group": "Cmcm", "property": "band gap", "method": {"name": "HSE06, without phonons or spin–orbit coupling", "program": "dft", "known_error": "In our tests on 44 magnetic insulators of 3d metals, HSE06 missed the measured gap, mostly an edge of absorption, by 0.7 eV on average, and was usually too wide."}, "notes": ["The least direct gap is taken within one spin.", "Whether the gap is direct is judged in the zone of the magnetic cell, which is twice as large as the crystal's primitive cell and folds its bands.", "HSE06 can open a false gap in a magnetic chalcogenide, pnictide or intermetallic compound of V, Cr, Fe, Co or Ni that is really a metal, or make a real gap far too wide: in one of our tests three times the measured one.", "HSE06 with spin–orbit coupling isn't set up here for magnets.", "Spin–orbit coupling, which is left out, splits a partly filled f shell, and may change this gap markedly.", "The remaining notes are on the crystal's structure and ground state.", "One compound that might be among its lowest competing phases, FrYb₃Se₅ (structure by analogy, space group Pnma, with 36 atoms in its primitive cell), went uncalculated, so the energy above the hull may be too low.", "Nearly all the compounds of Fr from which the hull is built are copies of like elements' compounds, so a missing competing phase is likelier than usual.", "r²SCAN binds trivalent Yb too weakly, by about 0.6 eV for each Yb atom beyond its usual error, and divalent YbCl₂ by 0.4, in our tests against measurement. It also puts Yb's filled 4f levels too high, which narrows the gap of a compound of divalent Yb or closes it.", "r²SCAN+rVV10 can give a metal moments that are too large, or that the real one lacks, and can choose the wrong order."], "caution": "The crystal's structure or ground state is in some doubt; see the notes after the results.", "values": {"band_gap_eV": 1.4, "gap_type": "between opposite spins", "least_direct_gap_eV": 1.57, "band_gap_with_spin_orbit_eV": null}, "structure": {"cell": {"a": 4.036, "b": 16.201, "c": 10.794}, "sites": [["Fr", "4c", 0, 0.2633, 0.25], ["Yb", "4a", 0, 0, 0], ["Co", "4c", 0, 0.539, 0.25], ["Se", "4c", 0, 0.9523, 0.25], ["Se", "8f", 0, 0.3838, 0.5629]], "relaxed_in": "r²SCAN+rVV10", "starting_structure": "a guess, made by putting other elements into another crystal's structure, with its cell estimated from like compounds, by learned potentials and a fit to DFT's volumes"}, "ground_state": {"method": "r²SCAN+rVV10", "program": "dft", "energy_above_hull_meV_per_atom": 0, "band_gap_eV": 0.0, "band_gap_with_spin_orbit_eV": 0.0, "magnetic_order": "ferrimagnetic", "kind_of_order_is_decided_in_this_method": false}, "notes_on_the_results": {"notes": ["The valence top is in the majority spin, and the conduction bottom in the other.", "The structure was relaxed as a metal's, since r²SCAN+rVV10 leaves it no gap.", "The remaining notes are on the crystal's structure and ground state.", "The magnetic order is undecided, since the lowest states are too close to rank with confidence.", "In its magnetic order, a distortion shifts atoms by up to 0.03 Å, which is averaged out in the structure that is given.", "With an open 4f shell on Yb, the crystal may really have a gap: in our tests r²SCAN left none in NaYbS₂, to which HSE06 gave 2.2 eV."]}, "run_times": {"this_property": ["HSE06 single point with band energies (24 atoms, 6 k-points, bands at 3 k-points, spin-polarised): 55 min on 32 vCPUs (Intel Xeon)."]}}